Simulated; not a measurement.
{"formula": "MgPt5Au2", "space_group": "I4/mmm", "property": "Mössbauer parameters", "of": {"nucleus": "197Au"}, "method": {"name": "r²SCAN", "program": "dft", "known_error": "Those of linear gold(I) were 11 to 38% too small, and those of square-planar gold(III) up to 1.9 mm/s off, most of all where the measured one is near zero."}, "notes": ["Spin–orbit coupling is left out, which can move the gradients at and beside Pt and Au. In our tests it moved some heavy elements' by next to nothing, and Bi's in Bi₂Se₃ by over half."], "structure": {"cell": {"a": 3.977, "c": 15.951}, "sites": [["Mg", "2a", 0, 0, 0], ["Pt", "2b", 0, 0, 0.5], ["Pt", "8g", 0, 0.5, 0.1189], ["Au", "4e", 0, 0, 0.2528]], "relaxed_in": "r²SCAN", "starting_structure": "a calculated one from the Alexandria database"}, "values": {"sites": {"Au": {"isomer_shift_mm_per_s": null, "quadrupole_splitting_mm_per_s": -0.04, "Vzz_1e21_V_per_m2": -0.42, "asymmetry": 0, "Vzz_axis": "along c"}}}, "ground_state": {"method": "r²SCAN", "program": "dft", "energy_above_hull_meV_per_atom": 43, "magnetic_order": "none"}, "notes_on_the_results": {"notes": ["The parameters are for atoms at rest. Velocities are for the γ ray of 77.3 keV. The splitting has the sign of eQVzz, for the ground level's tabulated quadrupole moment Q of +547 mb (Stone, IAEA, INDC(NDS)-0833, 2021).", "At Au the isomer shift comes out as −0.29 mm/s.", "By Löwdin's projections in the DFT code, Au's d orbitals hold 9.70 electrons, and dxy + dx²−y² − (dxz + dyz)/2 − dz² is +0.01, with z along the axis of Vzz. These counts move charge from anions to cations, so they compare only between sites with like neighbours, and to about 0.03 electron. A positive imbalance makes Vzz more positive, but uneven p orbitals, which aren't counted, often outweigh it.", "The isomer shift is against a source in Pt, from the density at the nucleus by a straight line that is fitted to the measured shifts of 12 sites. It misses those by nearly a fifth of their range, so the shift isn't given as a value."]}, "run_times": {"this_property": ["r²SCAN single point with electric field gradients (8 atoms, 3,087 k-points): 41 s on 4 vCPUs (Intel Xeon).", "r²SCAN single point with electric field gradients on a coarser k-mesh as a check (8 atoms, 1,600 k-points): 38 s on 4 vCPUs (Intel Xeon).", "r²SCAN single point (8 atoms, 800 k-points): 26 s on 4 vCPUs (AMD EPYC).", "Together these used 7.0 vCPU-minutes."]}}